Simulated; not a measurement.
{"material": "amorphous Sb₇Se₉₃", "family": "infrared chalcogenide glasses", "design": {"base": "Se", "second": "Sb", "second_percent": 7, "third": null, "third_percent": 0, "fourth": null, "fourth_percent": 0}, "nominal_atomic_percent": {"Sb": 7.0, "Se": 93.0}, "method": "One cell of this glass. A learned potential (a NEP) made a melt of about 101 atoms at 1400 K. The DFT code then cooled it on r²SCAN+rVV10's own forces, from 1200 to 300 K at 14 K/ps under 0.3 GPa, at Γ, with large-core PAW datasets, a cutoff of 300 eV, a smearing of 0.15 eV, steps of 10 fs and a loose convergence of the electrons. It then relaxed the atoms and the volume at 0 K, with its usual datasets. One cell's values scatter about the glass's. The load was chosen to bring six trial glasses near their measured densities when a learned potential cooled them. So fast a quench leaves more disorder than a real glass has, and the composition may really crystallise or unmix. The DFT code calculated the cells in r²SCAN+rVV10 at Γ, without spin. A cell counts as relaxed if no force is over 0.15 eV/Å. A learned potential proposes how the ions follow a strain or a field, and directions in which it slides are pinned. That can leave one cell's modulus a fifth too high. The moduli are Voigt's averages, an upper bound. Neighbours are counted within 0.4 Å of the sum of their covalent radii but not across four-membered rings, and their means are over the atoms. The mean bond length averages each kind of bond's median. The formation energy is from the elements' crystals, in the same build and at the same cutoff but on their own k-meshes, with no correction. The electrons' responses are plain r²SCAN's. ε∞ and the Born charges are by perturbation theory, on a shifted 2×2×2 mesh. The spectrum is the DFT code's, of independent electrons on a 2×2×2 mesh, with the empty bands raised by HSE06's shift. Tauc's line is fitted where α is 100,000 to 400,000 per cm. The index is at 1550 nm, from that spectrum alone. The index leaves out the defects' absorption, below the Tauc gap or under 0.25 eV in r²SCAN. From that cut up to the foot of the range of Tauc's fit, or to 0.2 eV above the cut if that is higher, ε₂ is capped by a curve of Tauc's form, (1 − cut/E)², which is scaled to meet the spectrum there, so that ε₂ falls to zero with no step. That shape is a choice. The cut, and the share of ε₂ that the cap keeps, are the whole glass's. A nearly gapless cell's index can be a fifth from the others'.", "check_against_measurements": "None of these values has been checked against measurements.", "atoms_in_the_cell": {"Sb": 8, "Se": 95}, "density_g_per_cm3": 4.318, "youngs_modulus_gpa": null, "mean_coordination": 2.078, "mean_bond_length_angstrom": 2.415, "formation_energy_ev_per_atom": 0.04, "static_dielectric_constant": 9.051, "refractive_index": 2.678, "tauc_gap_ev": null, "bulk_modulus_gpa": null, "shear_modulus_gpa": null, "electronic_dielectric_constant": 7.408, "hse06_gap_between_levels_at_gamma_ev": 1.815, "failures": [], "structure_relaxed_by_dft": {"cubic_cell_side_angstrom": 14.827, "positions_angstrom": {"Sb": [[1.715, 3.452, 8.813], [13.718, 5.515, 3.901], [9.924, 0.312, 13.679], [8.863, 3.765, 2.382], [10.141, 11.2, 10.772], [5.453, 9.219, 1.149], [13.157, 7.802, 0.457], [7.223, 11.404, 13.284]], "Se": [[9.707, 12.611, 8.602], [9.542, 5.944, 12.175], [0.614, 4.006, 13.78], [13.87, 6.38, 8.427], [7.254, 9.632, 2.951], [9.187, 11.801, 0.197], [8.913, 4.882, 7.31], [8.847, 10.227, 6.02], [4.325, 9.894, 11.718], [3.765, 12.008, 3.535], [0.183, 10.287, 3.5], [13.412, 7.546, 5.461], [2.058, 13.376, 10.801], [9.91, 14.701, 4.976], [0.247, 8.337, 8.948], [13.576, 2.215, 7.111], [10.586, 8.85, 9.715], [12.569, 1.716, 0.324], [0.785, 4.271, 5.302], [4.959, 14.069, 6.901], [7.958, 13.419, 5.029], [1.649, 9.067, 7.062], [5.791, 6.288, 6.499], [1.035, 12.531, 0.62], [3.353, 5.455, 9.127], [1.988, 11.023, 8.298], [7.08, 8.418, 14.099], [0.823, 5.456, 0.823], [5.152, 2.045, 9.366], [1.013, 1.998, 0.081], [5.165, 7.933, 12.736], [6.485, 11.039, 8.828], [1.999, 6.243, 5.833], [4.723, 9.589, 9.428], [0.191, 10.764, 11.871], [5.665, 0.202, 2.342], [14.618, 7.33, 13.177], [6.137, 4.723, 11.89], [9.366, 8.02, 6.186], [0.206, 12.495, 7.771], [10.069, 7.456, 3.984], [8.713, 14.392, 11.484], [12.272, 12.731, 10.692], [14.517, 10.68, 1.258], [9.957, 9.702, 0.879], [4.528, 5.089, 0.66], [2.228, 6.926, 3.521], [7.486, 5.997, 2.66], [12.393, 9.995, 7.781], [8.804, 7.896, 11.139], [8.944, 2.728, 13.612], [3.694, 14.289, 3.572], [4.456, 4.216, 6.426], [7.389, 2.637, 0.555], [1.803, 2.22, 11.156], [13.528, 12.382, 12.638], [12.335, 1.039, 12.91], [3.935, 14.252, 11.763], [9.641, 6.21, 14.553], [2.877, 0.269, 7.347], [2.802, 6.685, 0.352], [13.88, 1.31, 5.004], [13.631, 8.827, 11.672], [3.584, 14.334, 14.126], [0.288, 14.189, 2.1], [7.525, 2.58, 4.278], [12.079, 8.642, 3.854], [1.295, 13.837, 6.188], [3.382, 1.717, 14.823], [6.676, 2.582, 11.037], [14.502, 4.645, 9.892], [7.164, 13.357, 2.781], [0.49, 0.417, 10.534], [5.06, 11.314, 5.494], [3.874, 4.447, 12.507], [9.143, 1.927, 5.849], [2.801, 6.169, 11.299], [12.851, 14.558, 1.601], [5.223, 11.582, 0.102], [10.928, 11.44, 6.845], [7.044, 6.064, 8.38], [10.387, 1.332, 8.927], [11.751, 5.537, 0.429], [10.572, 3.225, 10.264], [12.134, 2.365, 3.634], [5.798, 13.289, 8.984], [12.587, 0.589, 8.502], [2.312, 9.248, 3.562], [5.976, 2.656, 7.218], [5.684, 9.214, 4.67], [11.672, 4.272, 4.867], [11.5, 9.246, 13.9], [10.726, 5.035, 8.707], [6.995, 14.052, 13.098], [5.328, 5.118, 2.912]]}}, "notes_on_the_results": {"why_null": "Values of tauc_gap_ev that aren't known to be sound are left out. Values of youngs_modulus_gpa, bulk_modulus_gpa and shear_modulus_gpa that aren't known to be sound are left out."}, "run_times": ["melt and quench on a learned NEP in LAMMPS, and an anneal on PET-MAD-S 1.6, of which only 4 hot melts are used here, 6 runs (98 to 104 atoms): 976 to 1,473 s each on 4 vCPUs (AMD EPYC).", "r²SCAN+rVV10 dynamics in the DFT code, for one of a quench's four stages, 16 runs (98 to 104 atoms): 144 to 265 s each on one H200.", "r²SCAN+rVV10 relaxation, 4 runs (98 to 104 atoms): 210 to 493 s each on 8 vCPUs (AMD EPYC).", "r²SCAN optical spectrum and HSE06 levels in the DFT code, 4 runs (98 to 104 atoms): 181 to 255 s each on 16 vCPUs (AMD EPYC).", "r²SCAN+rVV10 elastic constants in the DFT code, with the ions' moves proposed by the learned potential PET-MAD-S 1.6, 4 runs (98 to 104 atoms): 162 to 591 s each on 16 vCPUs (AMD EPYC, Intel Xeon).", "r²SCAN response to a field in the DFT code, 4 runs (98 to 104 atoms): 392 to 1,361 s each on 16 vCPUs (AMD EPYC, Intel Xeon).", "r²SCAN+rVV10 force constants in the DFT code, along moves proposed by the learned potential PET-MAD-S 1.6, 4 runs (98 to 104 atoms): 170 to 296 s each on 16 vCPUs (AMD EPYC, Intel Xeon)."]}